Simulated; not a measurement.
{"formula": "Zn3Po2Se", "space_group": "Cc", "property": "Bader charges", "method": {"name": "r²SCAN+rVV10, with Bader's analysis of the density", "program": "our DFT code", "known_error": "In our tests on over 100 crystals, our DFT code's and VASP's mean charges of an element differed by 0.01 e in the median, and by about 0.3 e at most, in perchlorates, where our DFT code's match a calculation with all the electrons."}, "notes": ["Sites are numbered by element in the order of the structure's list, and are given only where an element's atoms differ by 0.05 e or more.", "A Bader charge is not an oxidation state: in a salt it's usually smaller, and in an alloy it also counts how the atoms share the space.", "Our own script averages the atoms' charges, and gives any maximum of the density on a bond between two like atoms of a non-metal or metalloid to those atoms.", "The values leave out spin–orbit coupling.", "The remaining notes are on the crystal's structure and ground state.", "Nearly all the compounds of Po from which the hull is built are copies of like elements' compounds, so a missing competing phase is likelier than usual.", "Without spin–orbit coupling, the gap in r²SCAN+rVV10 of a compound of Pb, Bi or Po can be far wider than the real one, as it is in PbTe and Bi₂Te₃.", "With spin–orbit coupling a gap in r²SCAN+rVV10 is usually too narrow, so it needn't be nearer the real one than the gap without."], "structure": {"cell": {"a": 7.427, "b": 12.878, "c": 7.416, "beta": 109.31}, "sites": [["Zn", "4a", 0, 0.0719, 0], ["Zn", "4a", 0.0077, 0.2339, 0.5279], ["Zn", "4a", 0.0404, 0.4176, 0.0291], ["Po", "4a", 0.3893, 0.0861, 0.1429], ["Po", "4a", 0.3914, 0.2535, 0.643], ["Se", "4a", 0.3911, 0.4222, 0.1447]], "relaxed_in": "r²SCAN+rVV10", "starting_structure": "a guess, made by putting other elements into another crystal's structure, with its cell estimated from like compounds, by learned potentials and a fit to DFT's volumes"}, "values": {"mean_charges_e": {"Zn": 0.6, "Po": -0.49, "Se": -0.82}, "charges_of_unlike_sites_e": {"Zn1": 0.66, "Zn2": 0.56, "Zn3": 0.56}, "mean_basin_volumes_Å3": {"Zn": 17.2, "Po": 41.8, "Se": 32.0}}, "ground_state": {"method": "r²SCAN+rVV10", "program": "our DFT code", "energy_above_hull_meV_per_atom": 23, "magnetic_order": "none"}, "run_times": {"this_property": ["Our DFT code, r²SCAN+rVV10 single point with Bader charges (12 atoms, 5×5×5 k-mesh): 27 s on 16 vCPUs (Intel Xeon)."]}}